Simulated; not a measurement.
{"formula": "Ca4CmO(BO3)3", "space_group": "Cm", "property": "band gap", "method": {"name": "HSE06, without phonons or spin–orbit coupling, but for the values that name the coupling", "program": "dft", "known_error": "We have no test on such magnets, and in our tests on four magnetic dioxides of actinides HSE06 missed the measured gap by 0.3 eV on average."}, "notes": ["Whether the gap is direct is judged in the zone of the magnetic cell, which is twice as large as the crystal's primitive cell and folds its bands.", "That is with the moments along c, and is only an estimate, since a magnet's band edges may be other states in the two methods.", "The remaining notes are on the crystal's structure and ground state.", "Nearly all the compounds of Cm from which the hull is built are copies of like elements' compounds, so a missing competing phase is likelier than usual.", "r²SCAN can choose the wrong magnetic order, or give one to a crystal that really has none."], "values": {"band_gap_eV": 5.61, "gap_type": "indirect", "least_direct_gap_eV": 5.67, "band_gap_with_spin_orbit_eV": 5.12}, "structure": {"cell": {"a": 8.117, "b": 16.003, "c": 3.58, "beta": 101.26}, "sites": [["Ca", "4b", 0, 0.1135, 0], ["Ca", "4b", 0.1247, 0.3185, 0.333], ["Cm", "2a", 0.3565, 0, 0.6692], ["B", "2a", 0.7378, 0, 0.3753], ["B", "4b", 0.3096, 0.1952, 0.7557], ["O", "2a", 0.1797, 0, 0.0889], ["O", "2a", 0.5645, 0, 0.2781], ["O", "4b", 0.1543, 0.1713, 0.5568], ["O", "4b", 0.323, 0.4252, 0.4234], ["O", "4b", 0.325, 0.2698, 0.9483], ["O", "4b", 0.449, 0.1448, 0.7569]], "relaxed_in": "r²SCAN", "starting_structure": "a guess, made by putting other elements into another crystal's structure, with its cell estimated from like compounds, by learned potentials and a fit to DFT's volumes"}, "ground_state": {"method": "r²SCAN", "program": "dft", "energy_above_hull_meV_per_atom": 0, "band_gap_eV": 4.11, "band_gap_with_spin_orbit_eV": 3.62, "magnetic_order": "antiferromagnetic"}, "notes_on_the_results": {"notes": ["The gap with spin–orbit coupling is HSE06's, less the 0.49 eV that the coupling takes from the gap in r²SCAN on this structure."]}, "run_times": {"this_property": ["HSE06 single point with band energies (36 atoms, 12 k-points, bands at 8 k-points, spin-polarised): 9.8 min on 16 vCPUs (AMD EPYC)."]}}